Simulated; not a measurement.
{"formula": "MgV5O10", "space_group": "P1", "property": "infrared spectrum", "method": {"name": "r²SCAN+U (U = 1 eV on V), from the harmonic vibrations at Γ and the Born charges, with those charges from Berry phases, and with the electronic permittivity in HSE06", "program": "dft", "known_error": "In our tests of r²SCAN on 200 measured infrared and Raman lines of 41 crystals, half of the frequencies were within 1.6% and nine in ten within 7%, soft ones worst, but no intensity was compared with a measurement; none of those tests was on a magnet."}, "notes": ["In our tests HSE06's electronic permittivity was 5% below the measured one in MnO, and 7 to 25% below PBEsol+U's in four oxides.", "By symmetry, the optical modes are 45A, seen in both Raman and infrared spectra.", "Only a few kinds of bond are examined in naming a mode's motion, so it may also stretch others.", "The lines are at their harmonic, transverse frequencies. Stability away from Γ wasn't calculated. Intensities are areas, averaged over directions and for a mole of the formula as it's written. A relative one has the largest as 100. Only the main shares of the kinetic energy are given.", "The remaining notes are on the crystal's structure and ground state.", "In our tests on oxides, the gap in r²SCAN with a U missed measured ones by 0.5 eV on average, and was about as often too wide as too narrow.", "r²SCAN+U can choose the wrong magnetic order, or give one to a crystal that really has none."], "values": {"infrared_active_lines": 45, "strongest_line_cm-1": 548, "its_intensity_km_per_mol": 3117, "total_intensity_km_per_mol": 18471, "highest_polar_longitudinal_frequency_cm-1": 841, "lines": [{"frequency_cm-1": 107, "symmetry": "A", "relative_intensity": 3, "raman_active": true, "kinetic_energy": "O 78%, V 18%"}, {"frequency_cm-1": 144, "symmetry": "A", "relative_intensity": 2, "raman_active": true, "kinetic_energy": "V 58%, O 40%"}, {"frequency_cm-1": 175, "symmetry": "A", "relative_intensity": 2, "raman_active": true, "kinetic_energy": "V 60%, Mg 25%"}, {"frequency_cm-1": 191, "symmetry": "A", "relative_intensity": 4, "raman_active": true, "kinetic_energy": "V 76%, O 23%"}, {"frequency_cm-1": 200, "symmetry": "A", "relative_intensity": 7, "raman_active": true, "kinetic_energy": "V 47%, O 47%"}, {"frequency_cm-1": 220, "symmetry": "A", "relative_intensity": 13, "raman_active": true, "kinetic_energy": "O 49%, V 45%"}, {"frequency_cm-1": 226, "symmetry": "A", "relative_intensity": 6, "raman_active": true, "kinetic_energy": "O 62%, V 32%"}, {"frequency_cm-1": 239, "symmetry": "A", "relative_intensity": 3, "raman_active": true, "kinetic_energy": "V 55%, O 37%"}, {"frequency_cm-1": 248, "symmetry": "A", "relative_intensity": 8, "raman_active": true, "kinetic_energy": "O 53%, V 40%"}, {"frequency_cm-1": 257, "symmetry": "A", "relative_intensity": 4, "raman_active": true, "kinetic_energy": "O 39%, V 31%, Mg 30%"}, {"frequency_cm-1": 273, "symmetry": "A", "relative_intensity": 5, "raman_active": true, "kinetic_energy": "V 53%, O 34%"}, {"frequency_cm-1": 286, "symmetry": "A", "relative_intensity": 3, "raman_active": true, "kinetic_energy": "V 77%, O 21%"}, {"frequency_cm-1": 293, "symmetry": "A", "relative_intensity": 25, "raman_active": true, "kinetic_energy": "V 58%, O 40%"}, {"frequency_cm-1": 308, "symmetry": "A", "relative_intensity": 0, "raman_active": true, "kinetic_energy": "V 60%, O 38%"}, {"frequency_cm-1": 316, "symmetry": "A", "relative_intensity": 7, "raman_active": true, "kinetic_energy": "O 65%, V 29%"}, {"frequency_cm-1": 323, "symmetry": "A", "relative_intensity": 15, "raman_active": true, "kinetic_energy": "O 46%, V 38%, Mg 17%"}, {"frequency_cm-1": 332, "symmetry": "A", "relative_intensity": 7, "raman_active": true, "kinetic_energy": "O 56%, V 32%"}, {"frequency_cm-1": 337, "symmetry": "A", "relative_intensity": 3, "raman_active": true, "kinetic_energy": "O 59%, V 26%, Mg 15%"}, {"frequency_cm-1": 347, "symmetry": "A", "relative_intensity": 5, "raman_active": true, "kinetic_energy": "O 63%, V 35%"}, {"frequency_cm-1": 349, "symmetry": "A", "relative_intensity": 9, "raman_active": true, "kinetic_energy": "O 53%, V 43%"}, {"frequency_cm-1": 373, "symmetry": "A", "relative_intensity": 6, "raman_active": true, "kinetic_energy": "O 70%, V 25%"}, {"frequency_cm-1": 389, "symmetry": "A", "relative_intensity": 7, "raman_active": true, "kinetic_energy": "O 52%, V 39%"}, {"frequency_cm-1": 396, "symmetry": "A", "relative_intensity": 10, "raman_active": true, "kinetic_energy": "O 63%, V 33%"}, {"frequency_cm-1": 400, "symmetry": "A", "relative_intensity": 22, "raman_active": true, "kinetic_energy": "O 68%, V 30%"}, {"frequency_cm-1": 427, "symmetry": "A", "relative_intensity": 9, "raman_active": true, "kinetic_energy": "O 79%"}, {"frequency_cm-1": 435, "symmetry": "A", "relative_intensity": 5, "raman_active": true, "kinetic_energy": "O 82%"}, {"frequency_cm-1": 441, "symmetry": "A", "relative_intensity": 34, "raman_active": true, "kinetic_energy": "O 60%, V 36%"}, {"frequency_cm-1": 454, "symmetry": "A", "relative_intensity": 42, "raman_active": true, "kinetic_energy": "O 71%"}, {"frequency_cm-1": 464, "symmetry": "A", "relative_intensity": 16, "raman_active": true, "kinetic_energy": "O 89%", "motion": "stretches V–O"}, {"frequency_cm-1": 480, "symmetry": "A", "relative_intensity": 32, "raman_active": true, "kinetic_energy": "O 82%, V 17%", "motion": "stretches V–O"}, {"frequency_cm-1": 500, "symmetry": "A", "relative_intensity": 38, "raman_active": true, "kinetic_energy": "O 80%, V 19%", "motion": "stretches V–O"}, {"frequency_cm-1": 509, "symmetry": "A", "relative_intensity": 19, "raman_active": true, "kinetic_energy": "O 69%, Mg 20%"}, {"frequency_cm-1": 524, "symmetry": "A", "relative_intensity": 13, "raman_active": true, "kinetic_energy": "O 84%", "motion": "stretches V–O"}, {"frequency_cm-1": 548, "symmetry": "A", "relative_intensity": 100, "raman_active": true, "kinetic_energy": "O 81%, V 19%", "motion": "stretches V–O"}, {"frequency_cm-1": 550, "symmetry": "A", "relative_intensity": 5, "raman_active": true, "kinetic_energy": "O 75%, V 18%", "motion": "stretches V–O"}, {"frequency_cm-1": 557, "symmetry": "A", "relative_intensity": 8, "raman_active": true, "kinetic_energy": "O 80%, V 19%", "motion": "stretches V–O"}, {"frequency_cm-1": 577, "symmetry": "A", "relative_intensity": 7, "raman_active": true, "kinetic_energy": "O 75%, V 24%", "motion": "stretches V–O"}, {"frequency_cm-1": 581, "symmetry": "A", "relative_intensity": 2, "raman_active": true, "kinetic_energy": "O 82%", "motion": "stretches V–O"}, {"frequency_cm-1": 584, "symmetry": "A", "relative_intensity": 9, "raman_active": true, "kinetic_energy": "O 94%", "motion": "stretches V–O"}, {"frequency_cm-1": 611, "symmetry": "A", "relative_intensity": 23, "raman_active": true, "kinetic_energy": "O 91%", "motion": "stretches V–O"}, {"frequency_cm-1": 624, "symmetry": "A", "relative_intensity": 7, "raman_active": true, "kinetic_energy": "O 94%", "motion": "stretches V–O"}, {"frequency_cm-1": 661, "symmetry": "A", "relative_intensity": 8, "raman_active": true, "kinetic_energy": "O 92%", "motion": "stretches V–O"}, {"frequency_cm-1": 715, "symmetry": "A", "relative_intensity": 14, "raman_active": true, "kinetic_energy": "O 90%", "motion": "stretches V–O"}, {"frequency_cm-1": 738, "symmetry": "A", "relative_intensity": 23, "raman_active": true, "kinetic_energy": "O 86%", "motion": "stretches V–O"}, {"frequency_cm-1": 786, "symmetry": "A", "relative_intensity": 2, "raman_active": true, "kinetic_energy": "O 85%, V 15%", "motion": "stretches V–O"}]}, "structure": {"cell": {"a": 5.267, "b": 5.523, "c": 7.22, "alpha": 78.64, "beta": 69.79, "gamma": 62.59}, "sites": [["Mg", "1a", 0, 0, 0], ["V", "1a", 0.1408, 0.5162, 0.8215], ["V", "1a", 0.4001, 0.0612, 0.2261], ["V", "1a", 0.5473, 0.557, 0.0556], ["V", "1a", 0.7141, 0.5426, 0.6037], ["V", "1a", 0.832, 0.0342, 0.4527], ["O", "1a", 0.0336, 0.2451, 0.4356], ["O", "1a", 0.2005, 0.8476, 0.2256], ["O", "1a", 0.3011, 0.2998, 0.0416], ["O", "1a", 0.3668, 0.7194, 0.8391], ["O", "1a", 0.5135, 0.3274, 0.625], ["O", "1a", 0.6008, 0.816, 0.4351], ["O", "1a", 0.6705, 0.2284, 0.2254], ["O", "1a", 0.7626, 0.771, 0.0335], ["O", "1a", 0.9016, 0.3361, 0.8277], ["O", "1a", 0.9427, 0.7607, 0.6206]], "relaxed_in": "r²SCAN+U (U = 1 eV on V)", "starting_structure": "a calculated one from the Materials Project"}, "ground_state": {"method": "r²SCAN+U", "program": "dft", "energy_above_hull_meV_per_atom": 68, "magnetic_order": "ferromagnetic"}, "notes_on_the_results": {"notes": ["The Born charges, as means over directions and each element's atoms, are 2.17 for Mg, 4.09 for V and −2.26 for O. A line's dipole needn't follow from the mean Born charges, since their principal values run from 0.63 to 7.07 for V and from −5.53 to −0.55 for O."]}, "run_times": {"this_property": ["r²SCAN+U finite-difference Γ-point phonons with their ground state (16 atoms, 245 k-points, spin-polarised): 41 min on 16 vCPUs (AMD EPYC).", "r²SCAN+U single point with Berry-phase polarisation, 97 runs (16 atoms, 245 k-points, spin-polarised): 36 to 83 s each on 16 vCPUs (AMD EPYC), summing to 76 min.", "HSE06 single point (16 atoms, 48 k-points, spin-polarised): 7.2 min on 16 vCPUs (AMD EPYC).", "HSE06 DFPT permittivity and Born charges with their ground state (16 atoms, 48 k-points, further k-points of its own for the field's response, spin-polarised): 7.1 min on 32 vCPUs (AMD EPYC).", "Together these used 37 vCPU-hours."]}}